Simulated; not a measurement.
{"formula": "SrAlTaO5", "space_group": "C2/c", "property": "band gap", "method": {"name": "HSE06, without phonons or spin–orbit coupling, but for the values that name the coupling", "program": "dft"}, "notes": ["HSE06's band edges were sought on its k-mesh, at points where the ground state's bands lie at or near their edges, and where its own levels pointed to a narrower gap. So a place that symmetry doesn't fix is usually taken from those bands, and is only rough.", "The change that spin–orbit coupling makes to the gap is from HSE06 made self-consistent with it.", "Coordinates of k are in the reciprocal axes of the conventional cell."], "values": {"band_gap_eV": 5.52, "gap_type": "indirect", "valence_top_at": "near k = (0.4, 0, −0.15)", "conduction_bottom_at": "Γ", "least_direct_gap_eV": 5.63, "least_direct_gap_at": "near k = (0.26, 0, 0)", "band_gap_with_spin_orbit_eV": 5.47, "least_direct_gap_with_spin_orbit_eV": 5.57}, "structure": {"cell": {"a": 6.876, "b": 9.124, "c": 7.438, "beta": 114.41}, "sites": [["Sr", "4e", 0, 0.3315, 0.25], ["Al", "4e", 0, 0.6861, 0.25], ["Ta", "4a", 0, 0, 0], ["O", "4e", 0, 0.0642, 0.25], ["O", "8f", 0.0937, 0.2027, 0.6068], ["O", "8f", 0.1979, 0.4357, 0.9059]], "relaxed_in": "r²SCAN", "starting_structure": "a calculated one from the Alexandria database"}, "ground_state": {"method": "r²SCAN", "program": "dft", "energy_above_hull_meV_per_atom": 9, "band_gap_eV": 4.44, "band_gap_with_spin_orbit_eV": 4.37, "magnetic_order": "none"}, "notes_on_the_results": {"on_the_method": {"known_error": "In our tests on 35 oxides of early transition metals to which it gave over 4 eV, HSE06's gap was always wider than the measured one, mostly an edge of absorption, by 1.0 eV on average."}}, "run_times": {"this_property": ["HSE06 single point with band energies, 2 runs (16 atoms): 15 s (3×3×3 k-mesh, bands at 2 k-points) and 19 s (24 k-points, bands at 5 k-points) on 16 vCPUs (AMD EPYC).", "HSE06+SOC single point with band energies (16 atoms, 3×3×3 k-mesh, bands at 2 k-points): 1.7 min on 16 vCPUs (AMD EPYC).", "Together these used 37 vCPU-minutes."]}}